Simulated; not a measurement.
{"formula": "Y2Ni3Ge4", "space_group": "Cmce", "property": "orbital make-up of the electronic states", "method": {"name": "r²SCAN, with Löwdin's projections of the states", "program": "our DFT code", "known_error": "In our tests on 61 crystals, our DFT code and VASP agreed within 0.05 eV on a centre and 1 point on a share nine times in ten, but another choice of orbitals often changes a share by 10 to 60% of itself, and typically moves a centre by 0.1 eV, or by 0.3 for an early metal's d and 0.7 for a metal's p."}, "notes": ["Our DFT code projects the states on free atoms' orbitals, made orthogonal by Löwdin's method, and our own script averages over energy, so counts and shares are approximate.", "A shell's centre is the mean energy of the middle 80% of its filled states, over all its element's atoms, and its marks are the means around their 10% and 90% points. Its count includes its share of the bonds, so a formally empty shell has one too.", "Energies are from the Fermi level, and states are counted down to −12 eV, or −17 for Y 4d, Ge 4s and Ge 4p. A shell may have gaps between its marks, so its centre is a mean and needn't be a level. Weight in a distant band can pull a mark far out, and the centre too.", "Densities of states are of both spins, and are converged to about 5%, except beside narrow peaks and in dips. Those at the Fermi level are averaged over about 0.1 eV, so beside a steep edge they take in its tail.", "The rest of the states lies in shells that aren't named, such as most elements' outer s, or in no orbital, as between the atoms. Most metals' empty p shells aren't projected on, so their neighbours' counts and shares take in part of that weight.", "The d shell of Y is wide enough to take in part of the neighbours' states, so its weight in the filled states and at the Fermi level can be too high."], "structure": {"cell": {"a": 5.541, "b": 14.432, "c": 7.215}, "sites": [["Y", "8f", 0, 0.1109, 0.406], ["Ni", "4a", 0, 0, 0], ["Ni", "8e", 0.25, 0.2755, 0.25], ["Ge", "8e", 0.25, 0.4411, 0.25], ["Ge", "8f", 0, 0.1847, 0.024]], "relaxed_in": "r²SCAN", "starting_structure": "a calculated one from the Alexandria database"}, "values": {"filled_shells": {"Y 4d": {"electrons_per_atom": 2.3, "centre_eV": -2.91, "lower_mark_eV": -8.5, "upper_mark_eV": -0.4}, "Ni 3d": {"electrons_per_atom": 8.9, "centre_eV": -2.12, "lower_mark_eV": -3.5, "upper_mark_eV": -0.9}, "Ge 4s": {"electrons_per_atom": 1.4, "centre_eV": -8.97, "lower_mark_eV": -11.2, "upper_mark_eV": -4.4}, "Ge 4p": {"electrons_per_atom": 2.9, "centre_eV": -3.4, "lower_mark_eV": -6.9, "upper_mark_eV": -0.8}}, "states_at_the_fermi_level_per_eV_per_atom": 0.51, "mean_states_per_eV_per_atom_in_ranges_from_the_fermi_level": {"−1.5 to 0 eV": 0.71, "−0.3 to 0 eV": 0.54, "0 to 0.3 eV": 0.45, "0 to 1.5 eV": 0.4}, "shares_at_the_fermi_level_percent": {"Ni 3d": 40, "Y 4d": 26, "Ge 4p": 26, "Ge 4s": 3, "the rest": 5}, "states_at_the_fermi_level_per_eV_per_atom_of_its_element": {"Y 4d": 0.6, "Ni 3d": 0.61, "Ge 4s": 0.037, "Ge 4p": 0.29}}, "ground_state": {"method": "r²SCAN", "program": "our DFT code", "energy_above_hull_meV_per_atom": 103, "magnetic_order": "none"}, "notes_on_the_results": {"notes": ["Within 1.5 eV of the Fermi level the density of states, per eV and atom and averaged over about 0.1 eV, is highest (1.14) at the lower end of that range. Within 1.5 eV of the Fermi level it is lowest (0.34) at +0.35 eV."]}, "run_times": {"this_property": ["Our DFT code, r²SCAN single point with density of states (18 atoms, 245 k-points, 1,521-point k-mesh for the density of states): 1.9 min on 16 vCPUs (Intel Xeon)."]}}